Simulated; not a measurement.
{"formula": "Tl3Mn2PaTe6", "space_group": "C2/m", "property": "effective masses", "method": {"name": "r²SCAN+rVV10 without spin–orbit coupling or phonons, as the bare bands' conductivity masses, averaged over each edge's carriers at 300 K", "program": "The DFT code and BoltzTraP2 26.3.1"}, "notes": ["A carrier's mass is the harmonic mean over directions.", "The distance to the next band is the least at one k-point, among the states within 0.1 eV of the edge.", "The moments are held in their order, which a real crystal may have lost at 300 K. Another order, even of nearly the same energy, can halve or double a heavy mass.", "Values are capped at 50 mₑ. A heavier mass is only rough, and the interpolation's noise can make it far too light.", "In reality an actinide's 5f bands are much changed by spin–orbit coupling and by correlation, which are left out, so the figures for any edge that is made of them are only a rough guide.", "Coordinates of k are in the reciprocal axes of the conventional cell.", "The remaining notes are on the crystal's structure and ground state.", "Few compounds of Pa have been made, so a missing competing phase is likelier than usual.", "Without a U, the gap in r²SCAN+rVV10 of a compound with moments on an open d shell can be several times too narrow.", "With spin–orbit coupling a gap in r²SCAN+rVV10 is usually too narrow, so it needn't be nearer the real one than the gap without.", "r²SCAN+rVV10 can choose the wrong magnetic order, or give one to a crystal that really has none."], "caution": "Some of these results are doubtful; see the notes after them.", "structure": {"cell": {"a": 7.324, "b": 12.673, "c": 8.487, "beta": 106.75}, "sites": [["Tl", "2a", 0, 0, 0], ["Tl", "4g", 0, 0.3378, 0], ["Mn", "4h", 0, 0.1677, 0.5], ["Pa", "2d", 0, 0.5, 0.5], ["Te", "4i", 0.2265, 0, 0.7039], ["Te", "8j", 0.2386, 0.3297, 0.706]], "relaxed_in": "r²SCAN+rVV10", "starting_structure": "a calculated one from the Alexandria database"}, "values": {"electron_mass_mₑ": "over 50", "electron_masses_by_direction_mₑ": {"at 17° from [10−1]": 48, "along b": "over 50", "at 8° from [101]": "over 50"}, "electron_density_of_states_mass_mₑ": 21, "effective_density_of_conduction_states_at_300_K_per_cm3": 2.4e+21, "conduction_bottom_at": "near k = (0.22, 1, −0.04)", "distance_to_the_next_conduction_band_of_its_spin_eV": 0.02, "hole_mass_mₑ": 0.59, "hole_masses_by_direction_mₑ": {"normal to the ab plane": 0.3, "along a": 1.2, "along b": 1.2}, "hole_density_of_states_mass_mₑ": 0.72, "effective_density_of_valence_states_at_300_K_per_cm3": 1.5e+19, "valence_top_at": "zone-boundary point k = (0, 0, 0.5)", "distance_to_the_next_valence_band_of_its_spin_eV": 0.19}, "ground_state": {"method": "r²SCAN+rVV10", "program": "dft", "energy_above_hull_meV_per_atom": 0, "magnetic_order": "antiferromagnetic"}, "notes_on_the_results": {"notes": ["Electrons, whose edge lies at a point near k = (0.22, 1, −0.04): 48.5 mₑ at 17° from [10−1], 58 along b and 68 at 8° from [101], with a harmonic mean of 57. Their density-of-states mass, with all bands and valleys, is 20.8 mₑ. At the edge's own wavevector, the next band of its spin lies 0.15 eV higher. Among the states within 0.1 eV of the edge, that vertical distance falls to about 0.02 eV.", "HSE06 puts the conduction bottom at zone-boundary point k = (0.5, 0.5, −0.5), so the electrons' masses may differ from these."], "on_the_method": {"known_error": "We have no test on magnets or on bands as narrow as its electrons', whose masses depend strongly on the functional, and whose real carriers often hop as small polarons."}}, "run_times": {"this_property": ["r²SCAN+rVV10 single point with band energies, 7 runs (12 atoms, 100 k-points, spin-polarised): from 25 s (bands at 1 k-point) to 2.1 min (bands at 260 k-points) on 16 vCPUs, summing to 7.6 min.", "BoltzTraP2, band interpolation and Boltzmann transport (12 atoms, 20 bands, 643 irreducible k-points): 39 s on 4 vCPUs (Intel Xeon).", "Together these used 2.1 vCPU-hours."]}}